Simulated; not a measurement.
{"formula": "Bi2HgF12", "space_group": "P-1", "property": "relaxed structure and formation energy", "method": {"name": "r²SCAN+rVV10", "program": "dft", "known_error": "On layered crystals in our tests, it missed measured formation enthalpies by 0.08 eV per atom and volumes by 1.9% on average; but in 131 F-rich crystals, r²SCAN+rVV10, mostly without a U, made every volume smaller than the measured one, by 6% on average. Its competing phases and elements may have used any of our builds. Put on one zero, their energies agreed within 0.13 meV per atom in nine of ten, but about one magnetic run in fifty ended in another state."}, "notes": ["A learned potential took the relaxation's first steps, and DFT finished it. No distortion of lower symmetry was looked for, except any that an order of spins or orbitals brings, so the crystal may be unstable against one.", "The values with spin–orbit coupling rest on a further run, with no atom moved. All the others leave it out. In our tests on four compounds of Pb, formation energies lay 0.12 eV per atom below measured enthalpies on average without the coupling, and 0.03 below with it.", "The hull is built from a list of measured and predicted phases of these elements, in the same method. Most of those were relaxed by a learned potential and then loosely by DFT, which in a few left the potential's cell as it was.", "Without spin–orbit coupling, which lowers free atoms of Tl, Pb, Bi and Po, the cohesive energy is too high.", "A label such as F1 counts that element's sites, in the structure's order.", "The formation energy is relative to rhombohedral Bi, solid Hg and F₂ molecules.", "Our list of phases has no other structure of this formula, so none was compared.", "The gap of a halide in r²SCAN+rVV10 is typically 25 to 35% too narrow, by our tests.", "With spin–orbit coupling a gap in r²SCAN+rVV10 is usually too narrow, so it needn't be nearer the real one than the gap without."], "structure": {"cell": {"a": 5.04, "b": 5.603, "c": 8.808, "alpha": 102.97, "beta": 92.12, "gamma": 114.78}, "sites": [["Bi", "2i", 0.236, 0.4717, 0.7168], ["Hg", "1a", 0, 0, 0], ["F", "2i", 0.1856, 0.7322, 0.6139], ["F", "2i", 0.1853, 0.7627, 0.2815], ["F", "2i", 0.2284, 0.7207, 0.927], ["F", "2i", 0.3158, 0.2591, 0.8612], ["F", "2i", 0.3047, 0.243, 0.5332], ["F", "2i", 0.3182, 0.2913, 0.2248]], "relaxed_in": "r²SCAN+rVV10", "before_relaxation": {"source": "a guess, made by putting other elements into another crystal's structure, and relaxing or resizing it with learned potentials", "space_group": "P-1", "cell": {"a": 5.254, "b": 5.763, "c": 9.009, "alpha": 104.22, "beta": 91.27, "gamma": 114.93}, "sites": [["Bi", "2i", 0.2231, 0.4723, 0.7244], ["Hg", "1a", 0, 0, 0], ["F", "2i", 0.1704, 0.7255, 0.6274], ["F", "2i", 0.1831, 0.7617, 0.2788], ["F", "2i", 0.2012, 0.7139, 0.9334], ["F", "2i", 0.2938, 0.2635, 0.8654], ["F", "2i", 0.299, 0.258, 0.5399], ["F", "2i", 0.3499, 0.2895, 0.2116]]}}, "values": {"formation_energy_eV_per_atom": -1.944, "energy_above_hull_meV_per_atom": 0, "cohesive_energy_eV_per_atom": 3.04, "band_gap_eV": 2.27, "gap_is_direct": true, "least_direct_gap_eV": 2.27, "density_g_per_cm3": 6.46, "volume_Å3_per_atom": 14.51, "magnetic_order": "none", "formation_energy_with_spin_orbit_eV_per_atom": -1.871, "band_gap_with_spin_orbit_eV": 2.15, "least_direct_gap_with_spin_orbit_eV": 2.15, "dimensions_of_bonding": 2, "is_polar": false, "nearest_neighbours_Å": {"Bi–F": 1.96, "Hg–F": 2.27}, "neighbours": {"Bi": "6 F at 1.96 to 2.07 Å [BiF₆ octahedron, angles 82 to 99°]", "Hg": "6 F (2 at 2.27 and 4 at 2.30 Å) [HgF₆ octahedron, angles 81 to 99°]", "F1, F2 and F5": "1 Bi at 1.96 to 1.98 Å", "F3, F4 and F6": "1 Bi at 2.05 to 2.07 Å and 1 Hg at 2.27 to 2.30 Å (Bi–F–Hg 128 to 136°)"}, "shortest_distances_of_other_pairs_Å": {"Bi–Hg": 3.89}, "lowest_mixture_of_other_formulas": [{"formula": "BiHgF7", "space_group": "P2_1/c", "share_of_atoms": 0.6, "formation_energy_eV_per_atom": -1.892, "structure_is_by_analogy": true}, {"formula": "BiF5", "space_group": "I4/m", "share_of_atoms": 0.4, "formation_energy_eV_per_atom": -1.98, "structure_is_from": "the Materials Project"}], "energy_above_that_mixture_meV_per_atom": -16}, "notes_on_the_results": {"notes": ["Through its 6 F, Bi shares corners with 3 Hg. Through its 6 F, Hg shares corners with 6 Bi.", "The strongest bonds, judged by their lengths, form layers, and the shortest contact between those is F–F at 2.76 Å.", "No moments survive from a start with parallel spins.", "The band gap is direct, at Γ."]}, "run_times": {"relaxation_and_ground_state": ["The learned potential PET-MAD, first guess at the structure, which DFT may not use (15 atoms): 25 s on 4 vCPUs (AMD EPYC).", "r²SCAN+rVV10 single point (15 atoms, 48 k-points, spin-polarised): 6 s on 16 vCPUs (Intel Xeon).", "r²SCAN+rVV10 single point (15 atoms, 32 k-points): 9 s on 4 vCPUs (Intel Xeon).", "r²SCAN+rVV10 relaxation, 2 runs (15 atoms): 11 s (216 k-points, 2 steps) and 13 s (48 k-points, 9 steps) on 16 vCPUs (Intel Xeon).", "r²SCAN+rVV10 single point with band energies (15 atoms, 48 k-points, bands at 189 k-points): 12 s on 16 vCPUs (Intel Xeon).", "r²SCAN+rVV10 single point with band energies (15 atoms, 48 k-points, bands at 8 k-points): 12 s on 4 vCPUs (Intel Xeon).", "r²SCAN+rVV10+SOC single point with band energies, 2 runs (15 atoms, 32 k-points): 10 s (bands at 12 k-points) and 23 s (with a search for the band edges over many further k-points) on 16 vCPUs (Intel Xeon).", "Together these used 23 vCPU-minutes."]}}